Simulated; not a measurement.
{"material": "amorphous Al₀.₇Y₀.₃O₁.₅ on monolayer MoTe₂", "family": "amorphous insulators on monolayer channels", "design": {"channel": "MoTe2", "host": "Al", "guest": "Y", "share": 0.3, "nitrogen": 0}, "what": "one periodic stack of amorphous Al₀.₇Y₀.₃O₁.₅ and monolayer MoTe₂, with two interfaces", "formula": "Al45Mo12Y19H8O100Te24", "method": "A stack is periodic, with one perfect trigonal prismatic sheet of 12 formula units between the two faces of a film of the insulator. The film was melted and quenched alone by the learned potential PET-MAD, with every mass set to 25 u, and four hydrogens on each face, which extra anions balance (two H₂O in an oxide). Restraints kept it within 21 Å, the anions apart, and each hydrogen on an anion near its face. That potential, with D3's dispersion, laid the sheet on the film and set the stack's height. Then r²SCAN+rVV10 relaxed its atoms for up to about eight steps at Γ, and r²SCAN at one other k-point lined up the sheet and the film's middle by the potentials at their atoms. The insulator's edges are medians over 6 cells of the glass alone, which PET-MAD quenched and r²SCAN relaxed. They are from PBE0 with 1/ε∞ of exact exchange, in one snapshot of PET-MAD's zero-point and 300 K vibrations. The sheet is cut from the 2H crystal, as r²SCAN+rVV10 relaxes that. Its edges are the free sheet's in HSE06, each moved as spin–orbit coupling moves r²SCAN's. The code is our DFT code, but for the crystal, the spin–orbit shifts and the glass's ε∞, which are VASP's.", "check_against_measurements": {"summary": "This method failed its check, against 20 barriers for holes by photoemission on MoS₂ and WS₂ of one or more layers. A change of insulator was 1.31 eV off (root mean square), where 0.5 was allowed and predicting no change gives 1.28. The values were 1.0 eV off, and the worst, one each of TiO₂ and ZnO, 2.5 eV. Three changes of channel on silica were 0.95 eV off, against 0.57. Six conduction edges by internal photoemission were from 0.4 eV too low to 1.4 eV too high. These figures are from before hydrogen was tethered to the anions in the melt. The channel's gap, which the barrier for electrons subtracts, is unchecked, as are the density, the permittivity and the bonds.", "properties": {}}, "caveats": ["The barriers rest on the dipoles of the film's faces, which the potential and the assumed amount of hydrogen set, and the standard errors leave that out. The potential feels no long-range field, and nothing keeps a film unpolarised. So a stack's barriers are for the film's middle, between faces whose own can differ by 2 eV. An insulator that is grown on a sheet may meet it quite differently, and its screening of the sheet's gap isn't included.", "A stack has a gap if r²SCAN gives it over 0.3 eV at its one k-point. The others are averaged in, and the mean is unsound if they are the majority.", "By our own rule, a cell is partly crystallised if its cations' strongest Bragg peak is over half a perfect crystal's. Glassy ones have 0.15 to 0.4 of it, and some lie between.", "The hybrid's gaps of these glasses can miss those of real films by about 2 eV either way. Silica's is 9.9 eV against a measured 8.9 (Afanas'ev and Stesmans, 2000).", "The quick quench leaves defects in some films, such as molecules of water, or silicon with under four anions."], "this_stack": {"electron_barrier_ev": 2.168, "hole_barrier_ev": 3.035, "r2scan_gap_at_one_k_point_ev": 1.513}, "mean_of_all_stacks": {"electron_barrier_ev": 2.07, "hole_barrier_ev": 3.133, "percent_with_a_gap": 100.0}, "partly_crystallised": false, "strongest_bragg_peak_of_the_cations": 0.145, "closest_pair_across_without_hydrogen": {"atoms": "Te–O", "angstrom": 3.28}, "hydrogens_on_no_anion": 0, "oxygens_with_two_or_more_hydrogens": 0, "quench_ps": 14.1, "structure_from_learned_potential": {"lattice_angstrom": [[12.271, 0.0, 0.0], [-6.135, 10.627, 0.0], [0.0, 0.0, 26.574]], "sites_fractional": [["Mo", 0.1644, 0.6781, 0.0601], ["Te", 0.8283, 0.3425, 0.9923], ["Te", 0.8239, 0.3414, 0.1258], ["Mo", 0.3285, 0.009, 0.0608], ["Te", 0.9963, 0.6759, 0.9931], ["Te", 0.9969, 0.6773, 0.1265], ["Mo", 0.1616, 0.1766, 0.0614], ["Te", 0.8272, 0.841, 0.9934], ["Te", 0.8296, 0.8429, 0.1284], ["Mo", 0.3298, 0.5088, 0.0608], ["Te", 0.9947, 0.1752, 0.9931], ["Te", 0.9946, 0.1766, 0.1289], ["Mo", 0.4946, 0.8421, 0.0607], ["Te", 0.1627, 0.5091, 0.9931], ["Te", 0.1635, 0.5116, 0.1273], ["Mo", 0.4948, 0.3419, 0.0621], ["Te", 0.1616, 0.01, 0.993], ["Te", 0.1617, 0.0093, 0.1284], ["Mo", 0.6615, 0.6745, 0.0617], ["Te", 0.3291, 0.3417, 0.994], ["Te", 0.3283, 0.3423, 0.1296], ["Mo", 0.8286, 0.0094, 0.061], ["Te", 0.496, 0.6751, 0.9935], ["Te", 0.4954, 0.6761, 0.129], ["Mo", 0.6602, 0.1737, 0.0597], ["Te", 0.3294, 0.8435, 0.9925], ["Te", 0.3288, 0.8431, 0.1289], ["Mo", 0.8277, 0.51, 0.0599], ["Te", 0.4948, 0.1765, 0.9929], ["Te", 0.4953, 0.1741, 0.1285], ["Mo", 0.9956, 0.8433, 0.0603], ["Te", 0.6587, 0.5067, 0.9941], ["Te", 0.6632, 0.5093, 0.1294], ["Mo", 0.9947, 0.3422, 0.0603], ["Te", 0.6621, 0.0074, 0.9929], ["Te", 0.661, 0.0086, 0.1282], ["O", 0.8717, 0.5455, 0.2382], ["Al", 0.5644, 0.5383, 0.3132], ["Al", 0.2392, 0.8216, 0.7395], ["Y", 0.0427, 0.3131, 0.5699], ["O", 0.5548, 0.1029, 0.8348], ["O", 0.7706, 0.7208, 0.4131], ["O", 0.256, 0.171, 0.3949], ["Al", 0.5634, 0.3983, 0.4792], ["O", 0.366, 0.6533, 0.4165], ["O", 0.6698, 0.1505, 0.3632], ["O", 0.132, 0.454, 0.4005], ["O", 0.3908, 0.2951, 0.6204], ["Y", 0.2213, 0.6176, 0.4754], ["O", 0.0683, 0.4403, 0.5016], ["O", 0.1487, 0.0224, 0.8047], ["Al", 0.9048, 0.4465, 0.2759], ["O", 0.4661, 0.2729, 0.4381], ["O", 0.3358, 0.0902, 0.8729], ["O", 0.9418, 0.0676, 0.8396], ["O", 0.6889, 0.142, 0.6474], ["Al", 0.4849, 0.1979, 0.8378], ["O", 0.1196, 0.4446, 0.7173], ["Al", 0.5381, 0.3782, 0.5841], ["O", 0.1989, 0.3418, 0.6182], ["Al", 0.5926, 0.8078, 0.3122], ["O", 0.8724, 0.3911, 0.4034], ["Y", 0.1249, 0.13, 0.3288], ["O", 0.2561, 0.7083, 0.6923], ["O", 0.6004, 0.5464, 0.5853], ["Al", 0.0734, 0.0036, 0.5249], ["Al", 0.1724, 0.3497, 0.6842], ["Y", 0.2344, 0.065, 0.6368], ["O", 0.7433, 0.3627, 0.2975], ["O", 0.7165, 0.4638, 0.4472], ["Al", 0.7467, 0.0609, 0.4811], ["O", 0.2341, 0.0177, 0.489], ["Al", 0.3766, 0.4709, 0.4977], ["Y", 0.3272, 0.6279, 0.246], ["Al", 0.6929, 0.4693, 0.8105], ["Al", 0.9815, 0.9714, 0.8082], ["O", 0.2145, 0.3455, 0.5214], ["Y", 0.0927, 0.2821, 0.4534], ["O", 0.7211, 0.8079, 0.6193], ["O", 0.8857, 0.8089, 0.8267], ["O", 0.788, 0.9728, 0.4352], ["O", 0.206, 0.7048, 0.2563], ["O", 0.0189, 0.9721, 0.6554], ["Al", 0.213, 0.5957, 0.7419], ["Al", 0.3527, 0.7313, 0.362], ["Al", 0.0376, 0.3076, 0.2656], ["Y", 0.6129, 0.7622, 0.4295], ["O", 0.3426, 0.6149, 0.7741], ["O", 0.7845, 0.9963, 0.6913], ["Y", 0.8618, 0.4602, 0.6108], ["O", 0.9121, 0.7121, 0.7247], ["O", 0.977, 0.3788, 0.6322], ["Y", 0.6774, 0.3335, 0.3779], ["O", 0.8005, 0.6659, 0.5132], ["Y", 0.7128, 0.6026, 0.6544], ["O", 0.9919, 0.1585, 0.3869], ["O", 0.3735, 0.6118, 0.5163], ["O", 0.2803, 0.1824, 0.7079], ["Al", 0.4711, 0.0219, 0.7768], ["O", 0.9169, 0.9322, 0.5437], ["O", 0.5218, 0.0578, 0.5548], ["O", 0.7268, 0.6037, 0.295], ["O", 0.7569, 0.9117, 0.322], ["O", 0.8997, 0.3238, 0.8579], ["Y", 0.8742, 0.3858, 0.4846], ["O", 0.5851, 0.6757, 0.3459], ["O", 0.8562, 0.2469, 0.7316], ["Al", 0.8233, 0.6347, 0.4488], ["O", 0.0515, 0.2017, 0.6978], ["Al", 0.9628, 0.3794, 0.6981], ["O", 0.3105, 0.5971, 0.3262], ["O", 0.9826, 0.6899, 0.4369], ["O", 0.2825, 0.3665, 0.3434], ["O", 0.9241, 0.9181, 0.7474], ["Y", 0.7573, 0.2348, 0.8063], ["Al", 0.6502, 0.6377, 0.5307], ["Al", 0.2753, 0.2906, 0.5717], ["O", 0.6621, 0.3918, 0.6292], ["O", 0.9829, 0.1522, 0.2819], ["O", 0.9018, 0.2019, 0.4894], ["O", 0.6224, 0.095, 0.7453], ["Al", 0.9323, 0.6937, 0.5509], ["O", 0.2255, 0.7576, 0.3645], ["O", 0.116, 0.6669, 0.7635], ["Al", 0.2317, 0.8989, 0.5303], ["O", 0.9087, 0.4889, 0.7019], ["Y", 0.6, 0.2654, 0.6986], ["O", 0.0006, 0.9448, 0.3807], ["O", 0.4203, 0.365, 0.5319], ["Y", 0.8436, 0.7848, 0.3381], ["Y", 0.4869, 0.8339, 0.5388], ["O", 0.5124, 0.8543, 0.3592], ["Al", 0.3798, 0.3317, 0.388], ["Al", 0.0065, 0.8752, 0.7057], ["O", 0.3303, 0.429, 0.7049], ["O", 0.0678, 0.8401, 0.5379], ["O", 0.5232, 0.761, 0.6954], ["Al", 0.0036, 0.4405, 0.3658], ["O", 0.6676, 0.5946, 0.7924], ["O", 0.5124, 0.7775, 0.2572], ["O", 0.7021, 0.7265, 0.7158], ["O", 0.0442, 0.795, 0.3227], ["Y", 0.1252, 0.8523, 0.3992], ["O", 0.882, 0.6546, 0.6143], ["O", 0.4413, 0.1137, 0.6574], ["O", 0.5531, 0.5457, 0.4794], ["O", 0.2546, 0.2047, 0.2709], ["O", 0.2964, 0.9149, 0.7992], ["O", 0.3318, 0.421, 0.432], ["Al", 0.7677, 0.1325, 0.5942], ["O", 0.5283, 0.4093, 0.3551], ["O", 0.4239, 0.1477, 0.7727], ["Al", 0.4442, 0.012, 0.6125], ["Al", 0.7382, 0.1085, 0.7039], ["O", 0.0584, 0.0853, 0.4717], ["O", 0.1954, 0.4036, 0.2508], ["O", 0.7005, 0.3575, 0.77], ["O", 0.6458, 0.776, 0.5223], ["Al", 0.6827, 0.8349, 0.6789], ["Al", 0.1237, 0.7105, 0.3077], ["Al", 0.2081, 0.9409, 0.8444], ["Al", 0.9498, 0.0718, 0.664], ["Al", 0.772, 0.8937, 0.562], ["Al", 0.6277, 0.1988, 0.5293], ["O", 0.4541, 0.4938, 0.2649], ["O", 0.1731, 0.9213, 0.7154], ["Al", 0.307, 0.363, 0.2749], ["O", 0.7139, 0.0043, 0.5493], ["O", 0.5742, 0.9162, 0.4665], ["O", 0.4068, 0.9125, 0.7258], ["O", 0.9488, 0.3287, 0.3161], ["Al", 0.3904, 0.3347, 0.6858], ["Al", 0.3256, 0.1173, 0.439], ["Y", 0.5258, 0.0106, 0.4085], ["Al", 0.4166, 0.8102, 0.6812], ["Al", 0.2615, 0.0733, 0.7538], ["O", 0.2928, 0.8041, 0.5086], ["O", 0.8754, 0.5791, 0.8107], ["O", 0.2862, 0.9508, 0.5913], ["Al", 0.9481, 0.0185, 0.424], ["O", 0.3504, 0.0072, 0.4074], ["O", 0.1769, 0.124, 0.569], ["Al", 0.8029, 0.7387, 0.7679], ["O", 0.5461, 0.4291, 0.7046], ["Y", 0.8298, 0.1159, 0.339], ["O", 0.0876, 0.8114, 0.8715], ["Al", 0.9309, 0.7082, 0.8568], ["Al", 0.9517, 0.5999, 0.7508], ["O", 0.7808, 0.2675, 0.5603], ["O", 0.5996, 0.3263, 0.5315], ["O", 0.0095, 0.5522, 0.3227], ["Al", 0.2892, 0.498, 0.3791], ["O", 0.9609, 0.3755, 0.229], ["Y", 0.4881, 0.5891, 0.7464], ["O", 0.6711, 0.1677, 0.4699], ["O", 0.8195, 0.6291, 0.9037], ["O", 0.4593, 0.8764, 0.6212], ["O", 0.5743, 0.3553, 0.8504], ["O", 0.9068, 0.1285, 0.6088], ["O", 0.9311, 0.5489, 0.5381], ["H", 0.6926, 0.3782, 0.274], ["H", 0.7705, 0.5785, 0.2702], ["H", 0.935, 0.6127, 0.2183], ["H", 0.9917, 0.4146, 0.1967], ["H", 0.7499, 0.6439, 0.9013], ["H", 0.3134, 0.1225, 0.9018], ["H", 0.9615, 0.3755, 0.8822], ["H", 0.9888, 0.1578, 0.8402]]}, "structure_after_r2scan": {"lattice_angstrom": [[12.271, 0.0, 0.0], [-6.135, 10.627, 0.0], [0.0, 0.0, 26.574]], "sites_fractional": [["Mo", 0.138, 0.6888, 0.0574], ["Te", 0.7976, 0.3537, 0.9887], ["Te", 0.7955, 0.3518, 0.1253], ["Mo", 0.2939, 0.0148, 0.0581], ["Te", 0.9656, 0.6864, 0.9923], ["Te", 0.9667, 0.6882, 0.1229], ["Mo", 0.1357, 0.1868, 0.0579], ["Te", 0.797, 0.8515, 0.9895], ["Te", 0.7992, 0.8536, 0.127], ["Mo", 0.2946, 0.5136, 0.0573], ["Te", 0.9645, 0.1857, 0.9913], ["Te", 0.9647, 0.1858, 0.1239], ["Mo", 0.4646, 0.8573, 0.058], ["Te", 0.1315, 0.5193, 0.9892], ["Te", 0.1334, 0.5215, 0.1244], ["Mo", 0.4642, 0.3568, 0.059], ["Te", 0.1315, 0.0199, 0.9895], ["Te", 0.1315, 0.02, 0.1266], ["Mo", 0.6358, 0.6861, 0.0591], ["Te", 0.2989, 0.3517, 0.9892], ["Te", 0.2977, 0.352, 0.127], ["Mo", 0.7942, 0.015, 0.0579], ["Te", 0.4659, 0.6861, 0.9921], ["Te", 0.4631, 0.685, 0.1239], ["Mo", 0.6356, 0.1852, 0.0574], ["Te", 0.2997, 0.8541, 0.9888], ["Te", 0.2988, 0.8536, 0.127], ["Mo", 0.794, 0.5158, 0.058], ["Te", 0.4649, 0.1871, 0.9928], ["Te", 0.4652, 0.185, 0.1245], ["Mo", 0.9649, 0.8578, 0.0577], ["Te", 0.6293, 0.5185, 0.9908], ["Te", 0.6324, 0.5193, 0.1277], ["Mo", 0.9635, 0.3557, 0.0574], ["Te", 0.6318, 0.0187, 0.989], ["Te", 0.6318, 0.0195, 0.1265], ["O", 0.8797, 0.5454, 0.2377], ["Al", 0.5702, 0.537, 0.3139], ["Al", 0.2453, 0.8202, 0.7385], ["Y", 0.0498, 0.3073, 0.5699], ["O", 0.5592, 0.1008, 0.8361], ["O", 0.7756, 0.7181, 0.4143], ["O", 0.2631, 0.1689, 0.3946], ["Al", 0.5707, 0.3973, 0.4805], ["O", 0.3721, 0.6525, 0.4176], ["O", 0.6767, 0.1489, 0.3641], ["O", 0.1382, 0.4537, 0.4011], ["O", 0.3977, 0.2926, 0.6221], ["Y", 0.2296, 0.6162, 0.4778], ["O", 0.0762, 0.4365, 0.5024], ["O", 0.1491, 0.0215, 0.8051], ["Al", 0.9108, 0.4455, 0.2755], ["O", 0.4706, 0.2722, 0.4398], ["O", 0.339, 0.0877, 0.8724], ["O", 0.9314, 0.0605, 0.8356], ["O", 0.6987, 0.1429, 0.6484], ["Al", 0.4911, 0.1988, 0.8385], ["O", 0.1261, 0.444, 0.7158], ["Al", 0.5457, 0.3769, 0.5863], ["O", 0.2073, 0.3414, 0.6188], ["Al", 0.6005, 0.8068, 0.3136], ["O", 0.8799, 0.3912, 0.4034], ["Y", 0.1292, 0.1262, 0.3287], ["O", 0.2647, 0.7093, 0.6905], ["O", 0.6101, 0.5457, 0.587], ["Al", 0.0834, 0.0036, 0.5248], ["Al", 0.1791, 0.3472, 0.6847], ["Y", 0.2415, 0.0634, 0.6383], ["O", 0.7507, 0.3633, 0.2985], ["O", 0.7231, 0.4617, 0.4481], ["Al", 0.7529, 0.059, 0.4813], ["O", 0.2409, 0.0169, 0.4908], ["Al", 0.3846, 0.4693, 0.499], ["Y", 0.336, 0.6281, 0.2465], ["Al", 0.7048, 0.4754, 0.8207], ["Al", 0.9824, 0.9697, 0.8071], ["O", 0.2226, 0.3429, 0.5218], ["Y", 0.1007, 0.2812, 0.4532], ["O", 0.733, 0.8114, 0.6196], ["O", 0.8905, 0.8067, 0.8265], ["O", 0.7944, 0.9707, 0.4361], ["O", 0.2151, 0.7045, 0.2567], ["O", 0.025, 0.9708, 0.6553], ["Al", 0.2213, 0.5951, 0.7399], ["Al", 0.3598, 0.7304, 0.3627], ["Al", 0.0417, 0.3059, 0.2651], ["Y", 0.6192, 0.7609, 0.4308], ["O", 0.3505, 0.6148, 0.7724], ["O", 0.7893, 0.9939, 0.6928], ["Y", 0.867, 0.4546, 0.6102], ["O", 0.9171, 0.7082, 0.7229], ["O", 0.9808, 0.3718, 0.6318], ["Y", 0.685, 0.3311, 0.3788], ["O", 0.8085, 0.6638, 0.5143], ["Y", 0.7227, 0.598, 0.6561], ["O", 0.9979, 0.1561, 0.3872], ["O", 0.382, 0.6105, 0.5175], ["O", 0.2839, 0.1761, 0.7101], ["Al", 0.4788, 0.0236, 0.7778], ["O", 0.925, 0.9321, 0.5411], ["O", 0.53, 0.0582, 0.5561], ["O", 0.7323, 0.6028, 0.2952], ["O", 0.765, 0.9101, 0.3234], ["O", 0.9124, 0.3101, 0.8593], ["Y", 0.8826, 0.382, 0.4846], ["O", 0.5922, 0.6743, 0.3471], ["O", 0.8614, 0.246, 0.7333], ["Al", 0.8296, 0.6329, 0.4498], ["O", 0.0542, 0.2008, 0.6973], ["Al", 0.968, 0.3746, 0.6979], ["O", 0.3185, 0.5966, 0.3271], ["O", 0.9885, 0.6896, 0.4366], ["O", 0.2876, 0.3659, 0.3448], ["O", 0.9279, 0.9128, 0.7464], ["Y", 0.7647, 0.2314, 0.8091], ["Al", 0.6589, 0.6372, 0.5324], ["Al", 0.2835, 0.2889, 0.5728], ["O", 0.6691, 0.3897, 0.6311], ["O", 0.9887, 0.1509, 0.282], ["O", 0.9087, 0.1997, 0.4891], ["O", 0.6292, 0.0968, 0.7464], ["Al", 0.9412, 0.6906, 0.5513], ["O", 0.2334, 0.7582, 0.3643], ["O", 0.1247, 0.6656, 0.7616], ["Al", 0.2403, 0.8984, 0.5322], ["O", 0.9115, 0.4829, 0.7011], ["Y", 0.6099, 0.269, 0.7038], ["O", 0.0062, 0.942, 0.3818], ["O", 0.4287, 0.3651, 0.5341], ["Y", 0.8495, 0.7826, 0.3393], ["Y", 0.4951, 0.834, 0.5403], ["O", 0.5203, 0.8524, 0.3608], ["Al", 0.3857, 0.3303, 0.3888], ["Al", 0.0117, 0.8718, 0.7047], ["O", 0.3354, 0.4231, 0.7066], ["O", 0.0763, 0.838, 0.5396], ["O", 0.5301, 0.7561, 0.6953], ["Al", 0.0111, 0.4408, 0.3657], ["O", 0.6745, 0.5917, 0.7925], ["O", 0.5196, 0.7774, 0.259], ["O", 0.7077, 0.7221, 0.7157], ["O", 0.0514, 0.7948, 0.3227], ["Y", 0.1318, 0.8514, 0.399], ["O", 0.8904, 0.6505, 0.6146], ["O", 0.4513, 0.114, 0.6607], ["O", 0.5612, 0.5443, 0.4811], ["O", 0.2617, 0.206, 0.2722], ["O", 0.2943, 0.9238, 0.7962], ["O", 0.3397, 0.421, 0.4329], ["Al", 0.7739, 0.1306, 0.595], ["O", 0.5337, 0.4075, 0.3557], ["O", 0.4344, 0.1511, 0.7729], ["Al", 0.4551, 0.0149, 0.6147], ["Al", 0.7444, 0.1075, 0.7051], ["O", 0.069, 0.0863, 0.4716], ["O", 0.2, 0.4035, 0.2515], ["O", 0.7077, 0.3579, 0.7781], ["O", 0.6545, 0.7756, 0.5232], ["Al", 0.6897, 0.8321, 0.6792], ["Al", 0.1316, 0.7108, 0.3076], ["Al", 0.2073, 0.9412, 0.8455], ["Al", 0.954, 0.0679, 0.6646], ["Al", 0.7825, 0.8959, 0.5623], ["Al", 0.6345, 0.1981, 0.5297], ["O", 0.4585, 0.494, 0.2661], ["O", 0.1775, 0.9169, 0.7139], ["Al", 0.3116, 0.3635, 0.2762], ["O", 0.7207, 0.0035, 0.5494], ["O", 0.5809, 0.9157, 0.4676], ["O", 0.4153, 0.9053, 0.7302], ["O", 0.9555, 0.3281, 0.3163], ["Al", 0.3954, 0.328, 0.6881], ["Al", 0.3312, 0.116, 0.4401], ["Y", 0.5315, 0.0085, 0.4091], ["Al", 0.4266, 0.8093, 0.6825], ["Al", 0.268, 0.0658, 0.756], ["O", 0.3017, 0.8036, 0.5106], ["O", 0.8921, 0.5825, 0.8081], ["O", 0.2967, 0.9519, 0.593], ["Al", 0.9547, 0.017, 0.425], ["O", 0.3563, 0.0054, 0.4091], ["O", 0.1834, 0.1224, 0.5702], ["Al", 0.8083, 0.7337, 0.7677], ["O", 0.5514, 0.4238, 0.7063], ["Y", 0.8362, 0.1145, 0.3391], ["O", 0.0891, 0.8085, 0.8726], ["Al", 0.9345, 0.7035, 0.8548], ["Al", 0.9599, 0.5979, 0.7485], ["O", 0.7875, 0.2646, 0.5602], ["O", 0.6079, 0.3264, 0.5331], ["O", 0.0173, 0.5518, 0.3221], ["Al", 0.2958, 0.4979, 0.3801], ["O", 0.9589, 0.3674, 0.2285], ["Y", 0.4957, 0.5848, 0.7475], ["O", 0.6782, 0.1674, 0.4701], ["O", 0.7936, 0.5868, 0.8864], ["O", 0.4717, 0.8801, 0.6233], ["O", 0.5727, 0.3541, 0.8548], ["O", 0.911, 0.1219, 0.6087], ["O", 0.9395, 0.5459, 0.5376], ["H", 0.6967, 0.3736, 0.275], ["H", 0.7759, 0.578, 0.2704], ["H", 0.9425, 0.6128, 0.2177], ["H", 0.9861, 0.4048, 0.1956], ["H", 0.7378, 0.6133, 0.9002], ["H", 0.3349, 0.1124, 0.9066], ["H", 0.9812, 0.3618, 0.8811], ["H", 0.9732, 0.149, 0.8424]]}, "definitions": "The barrier for holes is the channel's valence edge less the insulator's, and that for electrons is the insulator's conduction edge less the channel's. By our own rule, the glass's valence edge passes over one filled level for every 20 anions, which in oxides usually puts it 0.2 to 0.7 eV under the highest, and with nitrogen can put it further. Its conduction edge passes over up to as many empty levels that are spread over fewer than ten atoms.", "run_times": ["r²SCAN and HSE06 on the channel in our DFT code, 2 runs (3 to 12 atoms): 17 to 235 s each on 16 vCPUs (AMD EPYC, Intel Xeon).", "melt, quench and vibrations of the glass with PET-MAD, 6 runs (115 atoms): 1,015 to 2,264 s each on 4 vCPUs (AMD EPYC, Intel Xeon).", "r²SCAN relaxation of the glass in our DFT code, 6 runs (115 atoms): 102 to 998 s each on 16 vCPUs (AMD EPYC, Intel Xeon).", "levels of the glass in our DFT code, once with HSE06 and twice with dielectric-dependent PBE0, 6 runs (115 atoms): 194 to 282 s each on 16 vCPUs (AMD EPYC, Intel Xeon).", "melt and quench of the film with PET-MAD, 16 runs (172 atoms): 1,478 to 4,420 s each on 4 vCPUs (AMD EPYC, Intel Xeon).", "relaxation of the sheet on the film with PET-MAD and D3, 16 runs (208 atoms): 349 to 1,325 s each on 4 vCPUs (AMD EPYC, Intel Xeon).", "r²SCAN+rVV10 relaxation of the stack in our DFT code, 16 runs (208 atoms): 93 to 242 s each on 16 vCPUs (AMD EPYC, Intel Xeon)."]}